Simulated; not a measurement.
{"formula": "HoCuSb2", "space_group": "P4/nmm", "property": "orbital make-up of the electronic states", "method": {"name": "r²SCAN, with Löwdin's projections of the states", "program": "our DFT code", "known_error": "In our tests on 61 crystals, our DFT code and VASP agreed within 0.05 eV on a centre and 1 point on a share nine times in ten, but another choice of orbitals often changes a share by 10 to 60% of itself, and typically moves a centre by 0.1 eV, or by 0.3 for an early metal's d and 0.7 for a metal's p."}, "notes": ["Our DFT code projects the states on free atoms' orbitals, made orthogonal by Löwdin's method, and our own script averages over energy, so counts and shares are approximate.", "A shell's centre is the mean energy of the middle 80% of its filled states, over all its element's atoms, and its marks are the means around their 10% and 90% points. Its count includes its share of the bonds, so a formally empty shell has one too.", "Energies are from the Fermi level, and states are counted down to −12 eV, or −17 for Ho 5d, Sb 5s and Sb 5p. A shell may have gaps between its marks, so its centre is a mean and needn't be a level. Weight in a distant band can pull a mark far out, and the centre too.", "Densities of states are of both spins, and are converged to about 5%, except beside narrow peaks and in dips. Those at the Fermi level are averaged over about 0.1 eV, so beside a steep edge they take in its tail.", "The rest of the states lies in shells that aren't named, such as most elements' outer s, or in no orbital, as between the atoms. Most metals' empty p shells aren't projected on, so their neighbours' counts and shares take in part of that weight.", "The d shell of Ho is wide enough to take in part of the neighbours' states, so its weight in the filled states and at the Fermi level can be too high.", "These states are calculated without spin–orbit coupling, which would split Sb 5p.", "The remaining notes are on the crystal's structure and ground state.", "Ho is calculated as trivalent, with its 4f electrons held in the core, so their moment and levels are left out. Its PAW file is pslibrary's, regenerated with an added f projector that was set by agreement with VASP.", "The ground state's values with spin–orbit coupling are our DFT code's without it, plus the changes that VASP finds in r²SCAN, since our DFT code can't add it with our PAW files that hold 4f electrons in the core."], "structure": {"origin_choice": 2, "cell": {"a": 4.243, "c": 9.991}, "sites": [["Ho", "2c", 0.25, 0.25, 0.2518], ["Cu", "2a", 0.75, 0.25, 0], ["Sb", "2b", 0.75, 0.25, 0.5], ["Sb", "2c", 0.25, 0.25, 0.8404]], "relaxed_in": "r²SCAN", "starting_structure": "a calculated one from the Materials Project"}, "values": {"filled_shells": {"Ho 5d": {"electrons_per_atom": 2.3, "centre_eV": -2.97, "lower_mark_eV": null, "upper_mark_eV": -0.7}, "Cu 3d": {"electrons_per_atom": 9.8, "centre_eV": -3.25, "lower_mark_eV": -4.2, "upper_mark_eV": -2.1}, "Sb 5s": {"electrons_per_atom": 1.6, "centre_eV": -9.73, "lower_mark_eV": -11.6, "upper_mark_eV": -4.7}, "Sb 5p": {"electrons_per_atom": 3.6, "centre_eV": -3.31, "lower_mark_eV": -6.3, "upper_mark_eV": -0.9}}, "states_at_the_fermi_level_per_eV_per_atom": 0.3, "mean_states_per_eV_per_atom_in_ranges_from_the_fermi_level": {"−1.5 to 0 eV": 0.43, "−0.3 to 0 eV": 0.29, "0 to 0.3 eV": 0.21, "0 to 1.5 eV": 0.2}, "shares_at_the_fermi_level_percent": {"Sb 5p": 61, "Ho 5d": 21, "Cu 3d": 8, "Sb 5s": 5, "the rest": 6}, "states_at_the_fermi_level_per_eV_per_atom_of_its_element": {"Ho 5d": 0.24, "Cu 3d": 0.095, "Sb 5s": 0.029, "Sb 5p": 0.36}}, "ground_state": {"method": "r²SCAN", "program": "our DFT code", "energy_above_hull_meV_per_atom": 3, "magnetic_order_without_4f_moments": "none"}, "notes_on_the_results": {"notes": ["Part of Ho 5d lies far down, among the s bands, which pull its lower mark down to −8.6 eV, so that isn't given as a value.", "Within 1.5 eV of the Fermi level the density of states, per eV and atom and averaged over about 0.1 eV, is highest (0.62) at −0.95 eV. Within 1.5 eV of the Fermi level it is lowest (0.13) at +0.45 eV."]}, "run_times": {"this_property": ["Our DFT code, r²SCAN single point with density of states (8 atoms, 324 k-points, 1,792-point k-mesh for the density of states): 18 s on 16 vCPUs (AMD EPYC)."]}}